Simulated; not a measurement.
{"series": "Reduction of Ni(III) with n × chloride, at a net charge of +3 − n, to Ni(II), with no proton", "what_changes": "the number of ligands, n", "about": "These values are gathered from the members' own records, and the series may have further members that aren't given here. A pair of members is compared in the methods that have both. The methods disagree on it if two put it in opposite orders, each by more than any stated margin, and it's otherwise too close to tell if one is within that margin. Signs are counted likewise. A percentage is null where the mean size is within the margin. Agreement between methods doesn't show that they're right.", "quantities": [{"quantity": "standard potential against the hydrogen electrode, in V, with 12 outer waters", "methods_and_checks": ["Single points in def2-TZVPD and SMD water, with any CCSD(T) in a local approximation (DLPNO) and near its basis limit, on B3LYP-D4's structures and vibrations of the lowest forms that a learned potential proposed, at 25 °C. Any CCSD(T) has ωB97M-V's outer waters. All methods share their arrangements, which scatter by about 6 kJ/mol a solute, so small differences between members may be chance. Against 76 potentials that were measured, or follow from measured constants, ωB97M-V's values with 12 outer waters were 0.20 V off on average (34% of their mean size), with a mean error of +0.12. The other methods' average misses were: PBE0-D3(BJ) 0.19, r²SCAN-D4 0.31, CCSD(T) 0.08 (on 12). Between like-charged cases that differ only in the ion or the ligand, the 104 changes were off by 35% of their measured mean size, and 96% of the 83 of 0.2 V or more had the right sign. Within one oxidation state, the 46 changes were off by 14% of their measured mean size, and 100% of the 35 of 0.2 V or more had the right sign. The check of ωB97M-V, whose marks were 0.3 V, 50% and 85%, was passed."], "members": [{"member": "n = 1", "note": "[NiCl(H₂O)₅]²⁺ + e⁻ ⇌ [NiCl(H₂O)₅]⁺. Its record lists a doubt.", "ωB97M-V": 2.71, "PBE0-D3(BJ)": 2.59, "r²SCAN-D4": 1.89}, {"member": "n = 2", "note": "[NiCl₂(H₂O)₄]⁺ + e⁻ ⇌ [NiCl₂(H₂O)₄]. Its record lists a doubt.", "ωB97M-V": 2.46, "PBE0-D3(BJ)": 2.39, "r²SCAN-D4": 1.72}, {"member": "n = 3", "note": "[NiCl₃(H₂O)₃] + e⁻ ⇌ [NiCl₃(H₂O)₃]⁻. Its record lists a doubt.", "ωB97M-V": 2.42, "PBE0-D3(BJ)": 2.3, "r²SCAN-D4": 1.72}, {"member": "n = 4", "note": "[NiCl₄(H₂O)₂]⁻ + e⁻ ⇌ [NiCl₄(H₂O)₂]²⁻. Its record lists a doubt.", "ωB97M-V": 2.4, "PBE0-D3(BJ)": 2.21, "r²SCAN-D4": 1.64}], "agreement": {"margin": 0.05, "all methods": {"on_each_member's_sign": {"agree": 4, "disagree": 0}, "on_each_pair's_order": {"agree": 4, "disagree": 0, "too_close_to_tell": 2}}, "PBE0-D3(BJ) against ωB97M-V": {"on_each_member's_sign": {"agree": 4, "disagree": 0}, "on_each_pair's_order": {"agree": 4, "disagree": 0, "too_close_to_tell": 2}, "mean_difference": -0.125, "mean_absolute_difference_as_percent_of_the_mean_size": 5.0, "mean_absolute_difference_in_changes_between_members_as_percent_of_their_mean_size": 37.1}, "r²SCAN-D4 against ωB97M-V": {"on_each_member's_sign": {"agree": 4, "disagree": 0}, "on_each_pair's_order": {"agree": 4, "disagree": 0, "too_close_to_tell": 2}, "mean_difference": -0.755, "mean_absolute_difference_as_percent_of_the_mean_size": 30.2, "mean_absolute_difference_in_changes_between_members_as_percent_of_their_mean_size": 39.2}}}, {"quantity": "standard potential against the hydrogen electrode, in V, with no outer waters", "methods_and_checks": ["Single points in def2-TZVPD and SMD water, with any CCSD(T) in a local approximation (DLPNO) and near its basis limit, on B3LYP-D4's structures and vibrations of the lowest forms that a learned potential proposed, at 25 °C. Each species' form was chosen by ωB97M-V, allowing for outer waters, and so needn't be its lowest without them, or in another method. Against 76 potentials that were measured, or follow from measured constants, ωB97M-V's values with no outer waters were 0.47 V off on average (83% of their mean size), with a mean error of +0.43. The other methods' average misses were: PBE0-D3(BJ) 0.36, r²SCAN-D4 0.27, LC-ωPBE-D3(BJ) 0.44, CCSD(T) 0.29 (on 12). Between like-charged cases that differ only in the ion or the ligand, the 104 changes were off by 29% of their measured mean size, and 99% of the 83 of 0.2 V or more had the right sign. Within one oxidation state, the 46 changes were off by 18% of their measured mean size, and 100% of the 35 of 0.2 V or more had the right sign. The check of ωB97M-V, whose marks were 0.3 V, 50% and 85%, was missed."], "members": [{"member": "n = 1", "note": "[NiCl(H₂O)₅]²⁺ + e⁻ ⇌ [NiCl(H₂O)₅]⁺. Its record lists a doubt.", "ωB97M-V": 3.33, "PBE0-D3(BJ)": 3.05, "r²SCAN-D4": 2.43, "LC-ωPBE-D3(BJ)": 3.08}, {"member": "n = 2", "note": "[NiCl₂(H₂O)₄]⁺ + e⁻ ⇌ [NiCl₂(H₂O)₄]. Its record lists a doubt.", "ωB97M-V": 2.33, "PBE0-D3(BJ)": 2.05, "r²SCAN-D4": 1.95, "LC-ωPBE-D3(BJ)": 2.19}, {"member": "n = 3", "note": "[NiCl₃(H₂O)₃] + e⁻ ⇌ [NiCl₃(H₂O)₃]⁻. Its record lists a doubt.", "ωB97M-V": 2.29, "PBE0-D3(BJ)": 1.94, "r²SCAN-D4": 1.4, "LC-ωPBE-D3(BJ)": 2.04}, {"member": "n = 4", "note": "[NiCl₄(H₂O)₂]⁻ + e⁻ ⇌ [NiCl₄(H₂O)₂]²⁻. Its record lists a doubt.", "ωB97M-V": 1.97, "PBE0-D3(BJ)": 1.58, "r²SCAN-D4": 1.05, "LC-ωPBE-D3(BJ)": 1.7}], "agreement": {"margin": 0.05, "all methods": {"on_each_member's_sign": {"agree": 4, "disagree": 0}, "on_each_pair's_order": {"agree": 5, "disagree": 0, "too_close_to_tell": 1}}, "PBE0-D3(BJ) against ωB97M-V": {"on_each_member's_sign": {"agree": 4, "disagree": 0}, "on_each_pair's_order": {"agree": 5, "disagree": 0, "too_close_to_tell": 1}, "mean_difference": -0.325, "mean_absolute_difference_as_percent_of_the_mean_size": 13.1, "mean_absolute_difference_in_changes_between_members_as_percent_of_their_mean_size": 9.7}, "r²SCAN-D4 against ωB97M-V": {"on_each_member's_sign": {"agree": 4, "disagree": 0}, "on_each_pair's_order": {"agree": 5, "disagree": 0, "too_close_to_tell": 1}, "mean_difference": -0.772, "mean_absolute_difference_as_percent_of_the_mean_size": 31.1, "mean_absolute_difference_in_changes_between_members_as_percent_of_their_mean_size": 39.6}, "LC-ωPBE-D3(BJ) against ωB97M-V": {"on_each_member's_sign": {"agree": 4, "disagree": 0}, "on_each_pair's_order": {"agree": 5, "disagree": 0, "too_close_to_tell": 1}, "mean_difference": -0.228, "mean_absolute_difference_as_percent_of_the_mean_size": 9.2, "mean_absolute_difference_in_changes_between_members_as_percent_of_their_mean_size": 9.5}}}]}